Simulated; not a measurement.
{"formula": "ZnSiO3", "space_group": "R-3", "property": "Seebeck coefficient against doping and temperature", "of": {"carriers": "electrons"}, "method": {"name": "Boltzmann equation at a constant relaxation time, on r²SCAN's bands with spin–orbit coupling", "program": "The DFT code and BoltzTraP2 26.3.1"}, "notes": ["BoltzTraP2 interpolated the bands from 395 k-points that symmetry leaves distinct, and misses further points near the edges by about 2 meV.", "Each mass is that of one parabolic band with as many electrons and the same conductivity or Seebeck coefficient.", "The values without an axis are for grains of all orientations side by side.", "While one sign of carrier conducts, the coefficient depends on how the relaxation time changes with energy, and not on its length. The second set of values has scattering in proportion to the density of states, which in doped crystals missed measurements by more, nearly always falling short, and sometimes had the wrong sign.", "The highest power factor is sought among the dopings of 10¹⁷ to 10²¹ per cm³ that give the coefficient the carriers' own sign, and leave the Fermi level within 0.5 eV of the gap.", "Doping only moves the Fermi level in the static crystal's bands, which is crude at 10²¹ per cm³. Phonon drag and polarons are left out, and whether the crystal can be so doped or so heated isn't calculated.", "The remaining notes are on the crystal's structure and ground state.", "The gap in r²SCAN is typically 20 to 30% too narrow, by our tests."], "caution": "Some of these results are doubtful; see the notes after them.", "structure": {"cell": {"a": 4.748, "c": 13.774}, "sites": [["Zn", "6c", 0, 0, 0.132], ["Si", "6c", 0, 0, 0.3397], ["O", "18f", 0.0091, 0.3816, 0.9281]], "relaxed_in": "r²SCAN", "starting_structure": "a calculated one from the Open Quantum Materials Database"}, "values": {"net_doping_per_cm3": [1e+18, 1e+19, 1e+20, 1e+21], "seebeck_coefficient_microvolt_per_K": {"300 K": [-364, -178, -52, null], "600 K": [-454, -261, -98, null], "900 K": [-508, -312, -136, null]}, "seebeck_coefficient_with_scattering_by_density_of_states_microvolt_per_K": {"300 K": [-315, -137, -31, null], "600 K": [-405, -214, -64, null], "900 K": [-457, -262, -94, null]}, "seebeck_coefficient_by_axis_microvolt_per_K": {"a": {"300 K": [-364, -178, -52, null], "600 K": [-454, -260, -98, null], "900 K": [-508, -312, -136, null]}, "c": {"300 K": [-364, -178, -52, null], "600 K": [-455, -261, -98, null], "900 K": [-509, -313, -136, null]}}, "conductivity_over_relaxation_time_1e18_per_ohm_m_s": {"300 K": [0.076, 0.75, 7.0, null], "600 K": [0.073, 0.73, 6.9, null], "900 K": [0.071, 0.71, 6.8, null]}, "conductivity_over_relaxation_time_by_axis_1e18_per_ohm_m_s": {"a": {"300 K": [0.07, 0.7, 6.5, null], "600 K": [0.068, 0.68, 6.4, null], "900 K": [0.066, 0.65, 6.2, null]}, "c": {"300 K": [0.087, 0.86, 8.1, null], "600 K": [0.084, 0.84, 8.0, null], "900 K": [0.082, 0.81, 7.8, null]}}, "fermi_level_above_the_conduction_band_bottom_eV": {"300 K": [-0.04, 0.03, 0.2, null], "600 K": [-0.14, -0.01, 0.19, null], "900 K": [-0.26, -0.08, 0.17, null]}, "conductivity_mass_in_electron_masses": {"300 K": [0.37, 0.37, 0.4, null], "600 K": [0.38, 0.39, 0.41, null], "900 K": [0.4, 0.4, 0.42, null]}, "seebeck_mass_in_electron_masses": {"300 K": [0.37, 0.37, 0.38, null], "600 K": [0.37, 0.37, 0.38, null], "900 K": [0.37, 0.38, 0.38, null]}, "highest_power_factor_over_relaxation_time_1e10_W_per_m_K2_s": {"300 K": 2.5, "600 K": 6.9, "900 K": 12}, "doping_at_that_power_factor_per_cm3": {"300 K": 2e+19, "600 K": 5e+19, "900 K": 1e+20}, "seebeck_coefficient_at_that_power_factor_microvolt_per_K": {"300 K": -130, "600 K": -134, "900 K": -136}, "gap_of_these_bands_eV": 4.72}, "ground_state": {"method": "r²SCAN", "program": "dft", "energy_above_hull_meV_per_atom": 115, "magnetic_order": "none"}, "notes_on_the_results": {"notes": ["The bands have a gap of 4.72 eV, against a gap of 4.72 eV without spin–orbit coupling.", "Within 0.3 eV of their bottom, the conduction bands have minima at Γ (one valley).", "A null Seebeck coefficient at one doping is where the Fermi level would lie over 0.5 eV beyond the gap, which wasn't calculated.", "The remaining notes are on the crystal's structure and ground state.", "Another structure of this formula, a measured one (COD 2106565) in space group C2/c, lies 88 meV per atom below the crystal."], "on_the_method": {"known_error": "In our only tests with gaps over 1 eV in r²SCAN, on three oxides and TiCoSb, whose gaps reach 2.2 eV, it fell short of all 14 measured coefficients, typically by a third."}}, "run_times": {"this_property": ["r²SCAN+SOC single point with band energies, 3 runs (10 atoms, 100 k-points): from 8 s (bands at 78 k-points) to 21 s (bands at 297 k-points) on 16 vCPUs (AMD EPYC), summing to 39 s.", "BoltzTraP2, band interpolation and Boltzmann transport (10 atoms, 8 bands, 395 irreducible k-points): 8 s on 4 vCPUs (Intel Xeon).", "BoltzTraP2, band interpolation and search for valleys (10 atoms, 8 bands, 395 irreducible k-points): 5 s on 4 vCPUs (Intel Xeon).", "Together these used 11 vCPU-minutes."]}}